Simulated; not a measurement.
{"formula": "Cu3Ni2RhO6", "space_group": "C2/m", "property": "relaxed structure and formation energy", "method": {"name": "r²SCAN+U (U = 2.4 eV on Ni)", "program": "dft", "known_error": "On oxides and halides with a U in our tests, it missed measured formation enthalpies by 0.03 eV per atom and volumes by 1% on average. Its competing phases and elements may have used any of our builds. Put on one zero, their energies agreed within 0.13 meV per atom in nine of ten, but about one magnetic run in fifty ended in another state."}, "notes": ["A learned potential took the relaxation's first steps, and DFT finished it. No distortion of lower symmetry was looked for, except any that an order of spins or orbitals brings, so the crystal may be unstable against one.", "The hull is built from a list of measured and predicted phases of these elements, in the same method. Most of those were relaxed by a learned potential and then loosely by DFT, which in a few left the potential's cell as it was.", "The energies of the metals with a U, and of O₂, F₂ and Cl₂, each have a shift that is fitted to measured formation enthalpies.", "The states at the Fermi level are averaged over about 0.1 eV.", "A label such as Cu1 counts that element's sites, in the structure's order.", "The formation energy is relative to fcc Cu, Ni's fitted energy, fcc Rh and O₂'s fitted energy.", "Our list of phases has no other structure of this formula, so none was compared.", "r²SCAN binds monovalent Cu in oxides too weakly against divalent Cu and the metal, by about 0.1 eV for each Cu atom in our test against measurement. So it makes Cu₂O unstable against CuO and Cu, though the real one is stable.", "The calculation leaves out spin–orbit coupling, which is strong on Rh, and can change or remove the moments, and with them the order and any gap.", "r²SCAN+U can choose the wrong magnetic order, or give one to a crystal that really has none."], "caution": "Some of these results are doubtful; see the notes after them.", "values": {"formation_energy_eV_per_atom": -0.943, "energy_above_hull_meV_per_atom": 42, "band_gap_eV": 0.0, "states_at_fermi_level_per_eV_per_atom": 0.43, "unenhanced_sommerfeld_coefficient_mJ_per_K2_per_mol_of_atoms": 1.02, "density_g_per_cm3": 6.33, "volume_Å3_per_atom": 11.07, "magnetic_order": "ferrimagnetic", "kind_of_order_is_decided_in_this_method": true, "net_moment_μB_per_formula_unit": 2.0, "dimensions_of_bonding": 3, "is_polar": false, "nearest_neighbours_Å": {"Cu–O": 1.8, "Rh–O": 2.0, "Ni–O": 2.03}, "neighbours": {"Cu1": "2 O at 1.80 Å (180° apart)", "Cu2": "2 O at 1.80 Å (176° apart) and 1 Cu at 2.84 Å", "Ni": "6 O at 2.03 Å [NiO₆ octahedron, angles 83 to 96°]", "Rh": "6 O at 2.00 Å [RhO₆ octahedron, angles 84 to 96°]", "O1": "1 Cu at 1.80 Å, 1 Rh at 2.00 Å and 2 Ni at 2.03 Å", "O2": "1 Cu at 1.80 Å, 1 Rh at 2.00 Å and 2 Ni at 2.03 Å"}, "shortest_distances_of_other_pairs_Å": {"Ni–Ni": 3.0, "Ni–Rh": 3.0, "Cu–Rh": 3.29, "Cu–Ni": 3.32}, "lowest_mixture_of_other_formulas": [{"formula": "CuO", "space_group": "C2/c", "share_of_atoms": 0.333, "formation_energy_eV_per_atom": -0.845, "structure_is_from": "the Materials Project"}, {"formula": "NiO", "space_group": "Fm-3m", "share_of_atoms": 0.333, "formation_energy_eV_per_atom": -1.234, "structure_is_from": "the Materials Project"}, {"formula": "CuRhO2", "space_group": "R-3m", "share_of_atoms": 0.333, "formation_energy_eV_per_atom": -0.875, "structure_is_from": "the Materials Project"}], "energy_above_that_mixture_meV_per_atom": 42}, "structure": {"cell": {"a": 5.197, "b": 9.024, "c": 5.931, "beta": 107.17}, "sites": [["Cu", "2a", 0, 0, 0], ["Cu", "4g", 0, 0.3428, 0], ["Ni", "4h", 0, 0.1668, 0.5], ["Rh", "2d", 0, 0.5, 0.5], ["O", "4i", 0.1089, 0, 0.3175], ["O", "8j", 0.1034, 0.3356, 0.3177]], "relaxed_in": "r²SCAN+U (U = 2.4 eV on Ni)", "before_relaxation": {"source": "a guess, made by putting other elements into another crystal's structure, and relaxing or resizing it with learned potentials", "space_group": "C2/m", "cell": {"a": 5.172, "b": 8.949, "c": 5.881, "beta": 107.03}, "sites": [["Cu", "2a", 0, 0, 0], ["Cu", "4g", 0, 0.3341, 0], ["Ni", "4h", 0, 0.1668, 0.5], ["Rh", "2d", 0, 0.5, 0.5], ["O", "4i", 0.1008, 0, 0.3216], ["O", "8j", 0.1111, 0.3304, 0.3215]]}}, "notes_on_the_results": {"notes": ["Through its 6 O, Ni shares edges with 3 Ni and 3 Rh. Through its 6 O, Rh shares edges with 6 Ni. That count leaves out Cu.", "The relaxed crystal is itself among the listed phases, one built by analogy with a form of Li₃Ni₂RhO₆.", "Occupations of the d shells' natural orbitals, out of 1 for each spin, with U = 2.4 eV on Ni: Ni, majority 1.00 × 3, 0.96 × 2 and minority 1.00 × 3, 0.17 × 2.", "The electrons with a U may settle in several states, and this is the lowest that a search found in this cell.", "The crystal comes out as a metal with its U, which suits insulators: a U favours moments, and an order of charges or orbitals that would open a gap can be missed."]}, "run_times": {"relaxation_and_ground_state": ["The learned potential PET-OMat, first guess at the structure, which DFT may not use (12 atoms): 9 s on 4 vCPUs (AMD EPYC).", "r²SCAN+U single point, 4 runs (12 atoms, spin-polarised): from 40 s (80 k-points) to 54 s (180 k-points, light settings) on 4 vCPUs (AMD EPYC), summing to 3.2 min.", "r²SCAN+U single point, 2 runs (24 atoms, 80 k-points, spin-polarised, light settings): 28 to 34 s each on 16 vCPUs (AMD EPYC).", "r²SCAN+U search for the lowest filling of the orbitals, 2 runs (12 atoms, 3×3×3 k-mesh, spin-polarised, light settings): 11 to 25 s each on 4 vCPUs (AMD EPYC).", "r²SCAN+U single point, 12 runs (12 atoms): from 9 s (36 k-points, spin-polarised, light settings) to 41 s (180 k-points, spin-polarised, light settings) on 4 vCPUs (AMD EPYC), summing to 4.3 min.", "r²SCAN+U single point, 22 runs (spin-polarised): from 8 s (24 atoms, 80 k-points, light settings) to 22 s (24 atoms, 90 k-points, light settings) on 16 vCPUs (AMD EPYC), summing to 5.5 min.", "r²SCAN+U relaxation, 4 runs (spin-polarised): from 23 s (12 atoms, 294 k-points, 5 steps) to 61 s (24 atoms, 360 k-points, 4 steps) on 16 vCPUs (AMD EPYC), summing to 3.2 min.", "r²SCAN+U single point with band energies, 3 runs (12 atoms, 720 k-points, spin-polarised): from 28 s (bands at 70 k-points) to 57 s (bands at 492 k-points) on 16 vCPUs (AMD EPYC), summing to 2.0 min.", "Together these used 3.7 vCPU-hours."]}}